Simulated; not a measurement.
{"formula": "RbTl2CuCl5", "space_group": "I4/mcm", "property": "magnetic ground state among collinear orders", "method": {"name": "r²SCAN+rVV10", "program": "dft", "known_error": "On oxides and halides that come out as metals without a U in our tests, it told rightly whether a magnet has a net moment or is an antiferromagnet in 25 of 44, and gave moments to 32 of 38 that have no magnetic order. Its competing phases and elements may have used any of our builds. Put on one zero, their energies agreed within 0.13 meV per atom in nine of ten, but about one magnetic run in fifty ended in another state."}, "notes": ["The moments are spins alone, and a site's is that within a sphere whose radius is about 0.4 of its atom's shortest bond.", "A label such as Cl1 counts that element's sites, in the structure's order.", "The values with spin–orbit coupling rest on a further run, with no atom moved and the spins started along c. All the others leave it out.", "r²SCAN binds monovalent Cu in halides too weakly against divalent Cu and the metal, by 0.3 to 0.5 eV for each Cu atom in our tests against measurement. So it makes the real CuCl, CuBr and CuI unstable, and halides with less Cu too stable.", "Without a U, r²SCAN+rVV10 can turn an insulating oxide or halide with moments into a metal.", "r²SCAN+rVV10 can give a metal moments that are too large, or that the real one lacks, and can choose the wrong order."], "caution": "Some of these results are doubtful; see the notes after them.", "structure": {"cell": {"a": 8.234, "c": 14.221}, "sites": [["Rb", "4a", 0, 0, 0.25], ["Tl", "8h", 0.1629, 0.6629, 0], ["Cu", "4b", 0, 0.5, 0.25], ["Cl", "4c", 0, 0, 0], ["Cl", "16l", 0.1494, 0.6494, 0.3506]], "relaxed_in": "r²SCAN+rVV10", "starting_structure": "a calculated one from the Alexandria database"}, "values": {"magnetic_order": "ferromagnetic", "kind_of_order_is_decided_in_this_method": false, "net_moment_μB_per_formula_unit": 0.99, "magnetisation_T": 0.048, "site_moments_μB": {"Tl": 0.05, "Cu": 0.45, "Cl1": 0.04, "Cl2": 0.07}, "spin_polarisation_at_fermi_level_percent": -86, "with_spin_orbit": {"sizes_of_spin_moments_μB": {"Cu": 0.45}, "net_spin_moment_μB_per_formula_unit": 0.99}, "without_it_on_the_same_k_points": {"sizes_of_spin_moments_μB": {"Cu": 0.45}, "net_spin_moment_μB_per_formula_unit": 1.0}, "list_of_orders": [{"order": "parallel spins", "energy_meV_per_magnetic_atom": 0}, {"order": "spins opposed in half of the Cu–Cu pairs at 5.82 Å and none at 7.11 Å", "energy_meV_per_magnetic_atom": 1.2}, {"order": "spins opposed in all of the Cu–Cu pairs at 5.82 Å and none at 7.11 Å", "energy_meV_per_magnetic_atom": 6.2}, {"order": "spins opposed in half of the Cu–Cu pairs at 5.82 Å and half at 7.11 Å", "energy_meV_per_magnetic_atom": 15.2}]}, "ground_state": {"method": "r²SCAN+rVV10", "program": "dft", "energy_above_hull_meV_per_atom": 32}, "notes_on_the_results": {"notes": ["By their coarse meshes of k-points, the list's energies can be several meV off.", "The polarisation is averaged over about 0.1 eV, and is negative since it favours the minority spin.", "The magnetic order is undecided, since the lowest states are too close to rank with confidence. One of them has opposed spins and no net moment, and the values are for another.", "This is the lowest state found from 11 collinear starts. The list's distances and energies, per Cu, are from rougher runs with fewer k-points, on the structure relaxed from parallel spins. With the two compared states relaxed and with the full k-points, the best other state lies 0.9 meV per Cu higher. The list leaves out further states, from +18.2 up.", "The majority spin has a gap of 3.83 eV, with the Fermi level within 0.05 eV of its lower edge."]}}